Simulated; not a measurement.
{"formula": "LaRu4P12", "space_group": "Im-3", "property": "the elastic constants, and the bulk, shear and Young's moduli", "method": {"name": "small strains, starting from the crystal as relaxed in rev-vdW-DF2", "program": "VASP 6.6.1", "run_in": "rev-vdW-DF2", "as_run": ["VASP strained the relaxed crystal, in rev-vdW-DF2."], "in_general": "The cell is strained slightly along each independent direction, its atoms are relaxed, and the elastic constants are read from the stresses, in the ground state's own method and magnetic order. The moduli are Hill's means for a dense polycrystal at 0 K. They say how a perfect crystal gives at first, and nothing of when it yields or breaks. Our DFT code, VASP or ABINIT gives the forces and stresses, and our own scripts fit the constants to them. Outside our DFT code they also relax the atoms, and they correct VASP's stress for its cutoff."}, "notes": ["VASP strained the relaxed crystal, in rev-vdW-DF2."], "values": {"bulk_modulus_in_GPa": 166, "shear_modulus_in_GPa": 102, "Young's_modulus_in_GPa": 254}, "structure": {"cell": {"a": 8.094}, "sites": [["La", "2a", 0, 0, 0], ["Ru", "8c", 0.25, 0.25, 0.25], ["P", "24g", 0, 0.1445, 0.3576]], "relaxed_in": "rev-vdW-DF2", "starting_structure": "a calculated one from the Materials Project"}, "notes_on_the_results": {"notes": ["Elastic constants in GPa (atoms relaxed under strains of about 2%): C₁₁ = 301, C₁₂ = 98.9, C₄₄ = 103.", "A polycrystal, by Hill's mean: bulk modulus 166 GPa, shear modulus 102 GPa, Young's modulus 254 GPa, Poisson's ratio 0.25."]}, "run_times": {"this_calculation": ["The learned potential PET-OMat, finite-difference Hessian to precondition DFT's relaxation, 2 runs (17 atoms): 10 to 11 s each on 4 vCPUs (AMD EPYC).", "VASP, rev-vdW-DF2 relaxation in a fixed cell for the elastic constants, 2 runs (17 atoms, 8×8×8 k-mesh, 3 steps): 11 to 14 min each on 32 vCPUs (AMD EPYC).", "Together these used 13 vCPU-hours."]}}